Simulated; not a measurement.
{"formula": "Bi6O8S", "space_group": "R-3", "property": "electronic permittivity and Born charges", "method": {"name": "HSE06 perturbation theory, with the ions held, on the structure from r²SCAN", "program": "dft", "known_error": "In our tests of HSE06 on 19 crystals without moments, the electronic permittivity was typically 2% from the measured one, and at worst 35% too low."}, "notes": ["The indices and the reflectance, at normal incidence, hold well below the gap and above the vibrations, and the polarisability is by Clausius and Mossotti's relation. A single permittivity is a mean over directions, and the single index and the reflectance follow from the mean electronic permittivity. The principal indices are listed lowest first, and the birefringence is their spread.", "Tensors have x along a and y in the plane of a and b, and a Born tensor is that of the atom at its site's listed position, with a row for each direction of the field. An element's sites are numbered in the structure's order.", "The structure's stability wasn't tested in HSE06.", "The values leave out spin–orbit coupling.", "The remaining notes are on the crystal's structure and ground state.", "With spin–orbit coupling a gap in r²SCAN is usually too narrow, so it needn't be nearer the real one than the gap without."], "caution": "The crystal's structure or ground state is in some doubt; see the notes after the results.", "values": {"electronic_permittivity": 5.86, "refractive_index": 2.42, "principal_refractive_indices": [2.414, 2.414, 2.436], "birefringence": 0.022, "reflectance_below_the_gap": 0.173, "electronic_polarisability_Å3_per_formula_unit": 41.4, "electronic_permittivity_tensor": [[5.83, 0, 0], [0, 5.83, 0], [0, 0, 5.93]], "born_charges_e": [{"site": "Bi", "mean": 4.28, "tensor": [[4.41, -1.04, 0.8], [-0.77, 4.3, 0.49], [0.51, 0.06, 4.13]]}, {"site": "O1", "mean": -2.77, "tensor": [[-3.63, 0.66, 0], [-0.66, -3.63, 0], [0, 0, -1.04]]}, {"site": "O2", "mean": -2.79, "tensor": [[-2.22, -0.03, 0.96], [0.1, -3.06, -0.68], [0.32, -0.08, -3.08]]}, {"site": "S", "mean": -3.43, "tensor": [[-3.01, -0.16, 0], [0.16, -3.01, 0], [0, 0, -4.27]]}]}, "structure": {"cell": {"a": 6.886, "c": 20.486}, "sites": [["Bi", "18f", 0.0004, 0.3203, 0.428], ["O", "6c", 0, 0, 0.404], ["O", "18f", 0.0528, 0.6417, 0.8002], ["S", "3a", 0, 0, 0]], "relaxed_in": "r²SCAN", "starting_structure": "a calculated one from the Alexandria database"}, "ground_state": {"method": "r²SCAN", "program": "dft", "energy_above_hull_meV_per_atom": 26, "magnetic_order": "none"}, "notes_on_the_results": {"notes": ["The field's k-mesh was a little too coarse. So the response is corrected by two thirds of the change that r²SCAN shows from that mesh to a converged one, since HSE06's electronic permittivity changed by about that share in our tests. Uncorrected, its mean is 5.72.", "The remaining notes are on the crystal's structure and ground state.", "The crystal's relaxation moved far from the starting structure.", "Without spin–orbit coupling, a wide gap in r²SCAN of an oxide of Bi is typically within about 10% of the measured edge of absorption."]}, "run_times": {"this_property": ["HSE06 single point (15 atoms, 16 k-points): 20 s on 16 vCPUs (Intel Xeon).", "HSE06 DFPT permittivity and Born charges with their ground state (15 atoms, 16 k-points): 7.0 min on 16 vCPUs (AMD EPYC).", "r²SCAN DFPT permittivity and Born charges with their ground state, 2 runs (15 atoms): 26 s (16 k-points) and 5.9 min (4×4×4 k-mesh, 6×6×6 k-mesh for the field's response in a reduced basis) on 16 vCPUs (AMD EPYC).", "Together these used 3.7 vCPU-hours."]}}